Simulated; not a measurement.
{"reaction": "InMe2(NEt2) → InMe2 + NEt2", "what": "Loss of NEt2 from (diethylamido)dimethylindium as a radical, in the gas", "ligands": {"Me": "methyl", "NEt2": "diethylamido"}, "about": "Each species is calculated as one uncharged molecule in vacuum, in its lowest form found, whatever its form in a real solid, liquid or vapour. Molecules are chosen to fill series, and some have never been made.", "series": ["Loss of NEt2 from MMe2(NEt2) as a radical, in the gas", "Loss of X from InMe2X as a radical, in the gas", "Loss of NEt2 from In(NEt2)Z2 as a radical, in the gas"], "method": {"program": "The DFT code, in Gaussian basis sets, with all electrons and scalar relativity (X2C).", "structures": "Shapes, conformers and spins were searched with the learned potential OrbMol-v2. The lowest few of each spin were then relaxed in PBE0-D3(BJ), which also gave the harmonic vibrations. That used x2c-TZVPPall on C and H, and the energies' basis on other atoms.", "energies": "Single points on those structures, each with a search for lower electronic states, in x2c-TZVPPall (quadruple zeta from K on) with added diffuse functions, and with no counterpoise correction. Open shells are unrestricted, and so is a singlet where that lowers it. Each species has the spin that is lowest in ωB97M-V, which is the main method. ωB97M(2) is a double hybrid.", "CCSD(T)": "On restricted Hartree–Fock orbitals, in x2c-TZVPPall, plus MP2's change on going to x2c-QZVPPall with added diffuse functions. Hf to Hg instead have cc-pwCVTZ-PP and cc-pwCVQZ-PP, with core potentials. The valence is correlated, with any shells just under it, and the rest is frozen. It isn't extrapolated to a complete basis.", "thermal_terms": "An ideal gas at 1 bar, of rigid rotors with PBE0-D3(BJ)'s unscaled harmonic vibrations. The entropy of modes under about 100 cm⁻¹ is damped by Grimme's formula. Only one conformer counts, so entropies and free energies of floppy molecules are rough. All the methods share these terms, and the spin–orbit shift.", "charges_and_bond_orders": "Intrinsic charges and spin populations come from the DFT code's own form of intrinsic atomic orbitals, and bond orders are Wiberg–Mayer indices in similar orbitals.", "spin_orbit_coupling": "Its shift is that of self-consistent two-component PBE0, in a triple-zeta basis with spin–orbit core potentials on heavy atoms. A light degenerate radical has its first-order lowering instead, and a free F, Cl or Br atom has its hydride's shift plus that lowering (an atom's from the DFT code's built-in PBE atom)."}, "check_against_measurements": "This reaction counts as unchecked, as the check had too few cases like it. On 36 measured main-group bond enthalpies (nearly all to H, halogens or alkyls, and none of them to Ga or In), ωB97M-V is off by a mean of 10 kJ/mol (3.1%), and passes the marks that were set beforehand.", "check_of_the_search": "Of 139 random reactions that were searched again, with 2.5 times the effort and other random starts, 0 of 263 species and 2 of 32 saddles came out over 4 kJ/mol lower. The largest fall in a barrier was 41 kJ/mol (13%). The reaction enthalpies moved by a mean of 0.1 kJ/mol (0.04%). That leaves out 1 whose repeat hadn't ended.", "products_less_reactants": {"enthalpy_at_298_K_kJ_per_mol": {"ωB97M-V": 259.5, "PBE0-D3(BJ)": 243.9, "r²SCAN-D4": 232.2, "ωB97M(2)": 268.5, "CCSD(T)": 269.4}, "agreement": "The 5 values agree on its sign. They span 37 kJ/mol, or 14% of ωB97M-V's.", "its_parts_kJ_per_mol": {"ωB97M-V electronic energy": 273.0, "spin–orbit shift": -0.2, "PBE0-D3(BJ) zero-point energy": -14.5, "heating to 298 K": 1.2}, "PBE0-D3(BJ)_entropy_at_298_K_J_per_mol_K": 189, "ωB97M-V_Gibbs_energy_at_1_bar_kJ_per_mol": {"298 K": 203, "500 K": 163, "700 K": 123}, "D3(BJ)_dispersion's_part_of_PBE0's_value_kJ_per_mol": 15.7}, "the_broken_bond_in_PBE0-D3(BJ)": {"ligand": "NEt2", "distances_Å": {"In–N": 2.036}, "bond_order": 0.93, "relaxed_force_constant_N_per_m": 271, "ligand's_intrinsic_charge_e": -0.35, "ligand's_Bader_charge_e": -0.56, "electronic_energy_to_part_the_unrelaxed_fragments_kJ_per_mol": 279, "their_relaxation_afterwards_kJ_per_mol": {"the rest": -8, "the ligand": -16}}, "ceilings_on_the_rate": {"method": "A rough ceiling, as no path was searched: the equilibrium constant, times the rate at which the two products would rejoin if every collision of hard spheres 5 Å across did so, and at most kT/h. A barrier to rejoining, a change of spin or the need to line up makes the real rate lower, perhaps by powers of ten. It's the forward rate alone, in the high-pressure limit, so a small molecule at a reactor's pressure can be far slower, and a surface far faster. The rates aren't checked against measurements, and an error of 10 kJ/mol changes one 8-fold at 300 °C. The methods share their entropies, whose error can be tenfold too, and isn't in the spread.", "200 °C": {"log10_of_the_rate_per_s": {"ωB97M-V": -8.8, "PBE0-D3(BJ)": -7.1, "r²SCAN-D4": -5.8, "ωB97M(2)": -9.8, "CCSD(T)": -9.9}, "spread_across_methods_in_powers_of_ten": 4.1, "in_ωB97M-V": {"set_by": "the products' parting", "ΔH_kJ_per_mol": 258, "log10_of_the_prefactor_of_exp(−ΔH/RT)_per_s": 19.7}}, "300 °C": {"log10_of_the_rate_per_s": {"ωB97M-V": -3.8, "PBE0-D3(BJ)": -2.4, "r²SCAN-D4": -1.3, "ωB97M(2)": -4.6, "CCSD(T)": -4.7}, "spread_across_methods_in_powers_of_ten": 3.4, "in_ωB97M-V": {"set_by": "the products' parting", "ΔH_kJ_per_mol": 257, "log10_of_the_prefactor_of_exp(−ΔH/RT)_per_s": 19.7}}, "400 °C": {"log10_of_the_rate_per_s": {"ωB97M-V": -0.3, "PBE0-D3(BJ)": 0.9, "r²SCAN-D4": 1.8, "ωB97M(2)": -1.0, "CCSD(T)": -1.0}, "spread_across_methods_in_powers_of_ten": 2.9, "in_ωB97M-V": {"set_by": "the products' parting", "ΔH_kJ_per_mol": 256, "log10_of_the_prefactor_of_exp(−ΔH/RT)_per_s": 19.6}}}, "species": [{"species": "InMe2(NEt2)", "name": "(diethylamido)dimethylindium", "formula": "C6H16InN", "spin": "singlet", "starts_relaxed": {"by the learned potential": 32, "by DFT, until clearly higher": 3}, "in_PBE0-D3(BJ)": {"bonds_to_the_centre": [{"ligand": "Me", "count": 2, "distances_Å": {"In–C": 2.149}, "bond_order": 0.86, "relaxed_force_constant_N_per_m": 193, "ligand's_intrinsic_charge_e": -0.31}, {"ligand": "NEt2", "count": 1, "distances_Å": {"In–N": 2.036}, "bond_order": 0.93, "relaxed_force_constant_N_per_m": 271, "ligand's_intrinsic_charge_e": -0.35}], "angles_degrees": {"C–In–C": [134], "C–In–N": [113]}, "centre's_charge_e": {"intrinsic": 0.96, "Bader": 1.31}, "dipole_moment_D": 0.67, "highest_filled_level_eV": -5.63, "orbital_gap_eV": 5.06, "zero_point_energy_kJ_per_mol": 548.3, "entropy_at_298_K_J_per_mol_K": 487, "strongest_harmonic_infrared_bands_[cm⁻¹,km/mol]": [[734, 75], [1223, 93], [2985, 126], [3112, 73], [3121, 77]], "atoms_Å": "In 0.000 0.000 0.000; C -1.294 -1.233 1.194; H -1.994 -1.765 0.548; H -1.857 -0.644 1.915; H -0.699 -1.974 1.731; C 0.443 2.103 -0.033; H -0.067 2.632 0.771; H 1.519 2.255 0.070; H 0.131 2.530 -0.987; C 3.445 -0.659 -1.866; C 1.995 -0.440 -2.283; N 1.031 -1.057 -1.402; C 0.856 -2.478 -1.593; C -0.020 -2.840 -2.786; H 3.626 -0.225 -0.880; H 3.688 -1.722 -1.812; H 4.133 -0.196 -2.578; H 1.804 0.638 -2.323; H 1.863 -0.798 -3.314; H 0.410 -2.908 -0.690; H 1.830 -2.977 -1.703; H 0.383 -2.435 -3.715; H -0.099 -3.924 -2.902; H -1.026 -2.434 -2.654"}}, {"species": "InMe2", "name": "dimethylindium", "formula": "C2H6In", "spin": "doublet", "⟨S²⟩_in_ωB97M-V": 0.754, "starts_relaxed": {"by the learned potential": 16, "by DFT, until clearly higher": 1}, "in_PBE0-D3(BJ)": {"bonds_to_the_centre": [{"ligand": "Me", "count": 2, "distances_Å": {"In–C": 2.196}, "bond_order": 0.87, "relaxed_force_constant_N_per_m": 154, "ligand's_intrinsic_charge_e": -0.31}], "angles_degrees": {"C–In–C": [118]}, "centre's_charge_e": {"intrinsic": 0.63, "Bader": 0.77}, "centre's_intrinsic_spin_population": 0.71, "dipole_moment_D": 0.25, "highest_filled_level_eV": -4.88, "orbital_gap_eV": 2.68, "zero_point_energy_kJ_per_mol": 181.3, "entropy_at_298_K_J_per_mol_K": 340, "strongest_harmonic_infrared_bands_[cm⁻¹,km/mol]": [[467, 48], [718, 47], [3043, 39], [3134, 24], [3164, 14]], "atoms_Å": "In 0.000 0.000 0.000; C 1.225 0.946 -1.559; H 1.843 1.720 -1.097; H 1.878 0.186 -1.992; H 0.613 1.384 -2.345; C 0.968 -0.555 1.892; H 0.259 -0.539 2.718; H 1.372 -1.564 1.794; H 1.788 0.138 2.093"}}, {"species": "NEt2", "name": "diethylaminyl radical", "formula": "C4H10N", "smiles": "CC[N]CC", "spin": "doublet", "⟨S²⟩_in_ωB97M-V": 0.754}], "run_times": ["search over shapes, conformers and spins, with the learned potential OrbMol-v2, 3 runs (9 to 24 atoms): 23 to 160 s each on 4 vCPUs (AMD EPYC).", "PBE0-D3(BJ) relaxations and vibrations, in the DFT code (24 atoms): 505 s on 8 vCPUs (AMD EPYC).", "single points in four functionals, with PBE0's charges and bond orders, in the DFT code (24 atoms): 224 s on 8 vCPUs (AMD EPYC).", "PBE0-D3(BJ) relaxations and vibrations, in the DFT code, 2 runs (9 to 15 atoms): 48 to 76 s each on 4 vCPUs (AMD EPYC).", "single points in four functionals, with PBE0's charges and bond orders, in the DFT code, 2 runs (9 to 15 atoms): 64 to 70 s each on 4 vCPUs (AMD EPYC).", "PBE0 single points without and with spin–orbit coupling, in the DFT code (24 atoms): 19 s on 8 vCPUs (AMD EPYC).", "CCSD(T) in a triple-zeta basis, and MP2 in a quadruple-zeta one, in the DFT code (24 atoms): 481 s on 32 vCPUs (AMD EPYC).", "PBE0 single points without and with spin–orbit coupling, in the DFT code, 2 runs (9 to 15 atoms): 22 to 57 s each on 4 vCPUs (AMD EPYC).", "CCSD(T) in a triple-zeta basis, and MP2 in a quadruple-zeta one, in the DFT code (9 atoms): 49 s on 8 vCPUs (AMD EPYC).", "CCSD(T) in a triple-zeta basis, and MP2 in a quadruple-zeta one, in the DFT code (15 atoms): 129 s on 16 vCPUs (AMD EPYC).", "PBE0-D3(BJ) single points of the two unrelaxed fragments, in the DFT code (9 atoms): 9 s on 8 vCPUs (AMD EPYC)."]}